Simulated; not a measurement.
{"formula": "RaSr2S3", "space_group": "P-3m1", "property": "relaxed structure and formation energy", "method": {"name": "r²SCAN+rVV10", "program": "dft", "known_error": "On compounds with a large volume per atom in our tests, it missed measured formation enthalpies by 0.06 eV per atom and volumes by 1.7% on average."}, "notes": ["A learned potential took the relaxation's first steps, and DFT finished it. No distortion of lower symmetry was looked for, except any that an order of spins or orbitals brings, so the crystal may be unstable against one.", "The values with spin–orbit coupling rest on a further run, with no atom moved. All the others leave it out.", "The hull is built from a list of measured and predicted phases of these elements, in the same method. Most of those were relaxed by a learned potential and then loosely by DFT, which in a few left the potential's cell as it was.", "A label such as S1 counts that element's sites, in the structure's order.", "The formation energy is relative to bcc Ra, fcc Sr (ferromagnetic in r²SCAN+rVV10, unlike the real metal; the moments lower that metal by about 8 meV per Sr atom) and orthorhombic S₈.", "Our list of phases has no other structure of this formula, so none was compared.", "Nearly all the compounds of Ra from which the hull is built are copies of like elements' compounds, so a missing competing phase is likelier than usual.", "Radium has no stable isotope, so this crystal is radioactive.", "The gap in r²SCAN+rVV10 is typically 20 to 30% too narrow, by our tests."], "structure": {"cell": {"a": 4.375, "c": 10.809}, "sites": [["Ra", "1a", 0, 0, 0], ["Sr", "2d", "1/3", "2/3", 0.343], ["S", "1b", 0, 0, 0.5], ["S", "2d", "1/3", "2/3", 0.8136]], "relaxed_in": "r²SCAN+rVV10", "before_relaxation": {"source": "a guess, made by putting other elements into another crystal's structure, with its cell estimated from like compounds, by learned potentials and a fit to DFT's volumes", "space_group": "P-3m1", "cell": {"a": 4.386, "c": 10.775}, "sites": [["Ra", "1a", 0, 0, 0], ["Sr", "2d", "1/3", "2/3", 0.343], ["S", "1b", 0, 0, 0.5], ["S", "2d", "1/3", "2/3", 0.8123]]}}, "values": {"formation_energy_eV_per_atom": -2.397, "energy_above_hull_meV_per_atom": 25, "cohesive_energy_eV_per_atom": 4.86, "band_gap_eV": 2.66, "gap_is_direct": false, "least_direct_gap_eV": 2.96, "density_g_per_cm3": 4.61, "volume_Å3_per_atom": 29.87, "magnetic_order": "none", "formation_energy_with_spin_orbit_eV_per_atom": -2.398, "band_gap_with_spin_orbit_eV": 2.62, "least_direct_gap_with_spin_orbit_eV": 2.88, "dimensions_of_bonding": 3, "is_polar": false, "nearest_neighbours_Å": {"Sr–S": 3.04, "Ra–S": 3.23}, "neighbours": {"Ra": "6 S at 3.23 Å [RaS₆ octahedron, angles 85 to 95°]", "Sr": "6 S at 3.04 Å [SrS₆ octahedron]", "S1": "6 Sr at 3.04 Å", "S2": "3 Sr at 3.04 Å and 3 Ra at 3.23 Å"}, "lowest_mixture_of_other_formulas": [{"formula": "SrS", "space_group": "Fm-3m", "share_of_atoms": 0.667, "formation_energy_eV_per_atom": -2.489, "structure_is_from": "the Materials Project"}, {"formula": "RaS", "space_group": "Fm-3m", "share_of_atoms": 0.333, "formation_energy_eV_per_atom": -2.289, "structure_is_by_analogy": true}], "energy_above_that_mixture_meV_per_atom": 25}, "notes_on_the_results": {"notes": ["Through its 6 S, Ra shares edges with 6 Ra and 6 Sr, and corners with 6 Sr. Through its 6 S, Sr shares edges with 3 Ra and 9 Sr, and corners with 3 Ra and 3 Sr (Sr–S–Sr 180°).", "The relaxed crystal is itself among the listed phases, one built by analogy with a form of BaSr₂S₃.", "No moments survive from a start with parallel spins.", "The band gap is indirect, from Γ to M. The least direct gap lies at M."]}, "run_times": {"relaxation_and_ground_state": ["The learned potential PET-MAD, first guess at the structure, which DFT may not use (6 atoms): 13 s on 4 vCPUs (AMD EPYC).", "r²SCAN+rVV10 single point, 3 runs (6 atoms): from 13 s (50 k-points) to 28 s (75 k-points, spin-polarised) on 4 vCPUs (Intel Xeon), summing to 60 s.", "r²SCAN+rVV10 relaxation (6 atoms, 75 k-points, 4 steps): 33 s on 4 vCPUs (Intel Xeon).", "r²SCAN+rVV10 single point with band energies, 2 runs (6 atoms, 81 k-points): 15 s (bands at 11 k-points) and 18 s (bands at 58 k-points) on 4 vCPUs (Intel Xeon).", "r²SCAN+rVV10+SOC single point with band energies (6 atoms, 50 k-points, bands at 9 k-points): 55 s on 4 vCPUs (Intel Xeon).", "Together these used 13 vCPU-minutes."]}}